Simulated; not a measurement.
{"reaction": "[Sc(H₃SiO₄)(H₂O)₅]²⁺ + H₃SiO₄⁻ ⇌ [Sc(H₃SiO₄)₂(H₂O)₄]⁺ + H₂O", "what": "Binding of H₃SiO₄⁻, to give Sc(III) with 2 × silicate, at a net charge of +1", "ligand": {"name": "silicate", "as_a_neutral_molecule": "H₄SiO₄", "SMILES_without_its_movable_protons,_and_with_its_donors_numbered": "[O-:1][Si]([O-:2])([O-:3])[O-:4]"}, "about": "An equilibrium in water at 25 °C and infinite dilution, of the sort that decides what wet etches, cleans and polishes dissolve and keep in solution. A complex here has one central atom, and is given in its lowest form found, with whatever number of bound waters that has. Ions and ligands are crossed to fill series, so many of these species would really precipitate, polymerise or react further, or form too slowly to be seen, and none of that is considered.", "series": ["Binding of H₃SiO₄⁻, to give M(III) with 2 × silicate, at a net charge of +1", "Binding of L, with a charge of −1, to give Sc(III) with 2 × L, at a net charge of +1", "Binding of H₃SiO₄⁻, to give Sc(III) with n × silicate, at a net charge of +3 − n"], "method": {"solvent": "There are two models of the water, both inside a continuum. The fuller one gives each solute 12 explicit outer waters, beyond any that are bound to its centre. The other has no outer waters. The continuum has no hydrogen bonds, and hydrates small or highly charged ions too weakly, so without outer waters a reaction that neutralises charge is often too favourable by many powers of ten.", "structures": "The learned potential OrbMol-v2, with a cheap continuum and corrections from DFT, searched the number of bound waters, the donors, the protons' places, the shape and the conformation. The lowest forms were then relaxed in B3LYP-D4 by PySCF, in C-PCM water with SMD's radii, with def2-SVP on H to F, def2-TZVP on heavier atoms (less the main groups' f functions), and diffuse functions on N, chalcogens and halogens. They were ranked by their free energy in ωB97M-V, the main method, less 8 kJ/mol for each bound water, which is our estimate of its gain from outer waters. The lowest was given outer waters, as were any close second and any likely form with one or two more bound waters, which may last only among outer ones. The lowest of those was then taken, by that method and the potential's vibrations, or by DFT's own where those were in doubt. It's used in every method. The model with no outer waters uses the form from which that cluster was begun, which needn't be its own lowest. Except under its clusters, a species is described below as it is with no outer waters.", "outer_waters": "The learned potential searched about 250 arrangements of the outer waters on that form, and B3LYP-D4 relaxed the whole of the likeliest cluster in which the solute keeps its protons and ligands. Its vibrations are from one-sided differences of DFT's forces, less the potential's estimate of their anharmonic error. A solute X has the chemical potential of X(H₂O)₁₂, less that of (H₂O)₁₂ at a twelfth of the liquid's concentration. One minimum so stands for the liquid's many arrangements. Bound waters may come off as it relaxes, which leaves more than 12 outer ones, and those further ones are subtracted at water's own chemical potential. The solute's conformation isn't searched again among the waters, so it may keep an inner hydrogen bond that they would really open. A free ligand, or an ion with only water's ligands, usually has the mean of two or three independent searches. Any CCSD(T) value with outer waters is ωB97M-V's, plus what CCSD(T) changes in the reaction without them, in which each proton is for this counted as H₃O⁺ less H₂O. There is none if a species has another form among the waters.", "free_energies": "All methods share the terms for nuclear motion: a rigid rotor with B3LYP-D4's unscaled harmonic vibrations, from differences of its forces, with Grimme's free-rotor entropy for modes under about 100 cm⁻¹. Small imaginary wavenumbers, which waters' nearly free turns often give, count as real. The terms include the spin's multiplicity and the symmetry number, which for a complex and its clusters is that of its donors on the nearest ideal polyhedron, halved if it's chiral and its ligand isn't. A linear complex has the whole molecule's, if that is larger. Other forms, conformers and orbital degeneracy aren't counted. Solutes are at 1 mol/L, and water is the pure liquid.", "energies": "Final energies are single points by PySCF, in the def2-TZVPD basis with density fitting, in SMD's continuum of water at 25 °C, with SMD18's radii for Br and I and at least 2 Å for each metal. Elements past Kr have def2's scalar-relativistic core potentials, and there is no other relativity, no spin–orbit coupling and no counterpoise correction. The second continuum is C-PCM, with 1.2 times the van der Waals radii (1.32 Å for H, and at least 2.4 Å for metals) and no surface tensions. The values in a vacuum are on the same structures. There most ions with two or more negative charges don't bind their last electrons, which only the basis holds in.", "water": "With outer waters, a water molecule's chemical potential is the step from (H₂O)₁₂ to (H₂O)₁₃, by the means of about 16 searches of each. Without them, it's that of one molecule in the continuum, at 55.34 mol/L.", "properties": "Charges, spins and Wiberg's bond orders are of ωB97M-V's orbitals in SMD, in intrinsic atomic orbitals that are built on the free atoms' Hartree–Fock orbitals. The frontier levels are that calculation's too, where the lowest empty one is often a diffuse state, and the dipole is about the centre of mass.", "tests": "Of 464 species that were searched again with twice the starts, 13 came out over 14 kJ/mol lower with outer waters, which is 2.5 powers of ten in a constant, and 13 as much higher. The largest fall was 25 kJ/mol. Of 925 searches of outer waters on ions that had several, 1 ended over 25 kJ/mol above their middle one, or the lower of two. Such a stray is left out, but wouldn't be noticed in a complex with a ligand, which nearly always has only one. In 189 reactions with no outer waters, ωB97M-V/def2-QZVPPD was 2.9 kJ/mol from the main method on average (4.2% of their free energies' mean size). In 189 reactions with no outer waters, ωB97M-V by Psi4 was 0.9 kJ/mol from the main method on average (1.3% of their free energies' mean size).", "runs": "The runs below include those on rival forms, whose warnings needn't apply to the forms that are used."}, "results": [{"model": "with 12 outer waters", "equation": "[Sc(H₃SiO₄)(H₂O)₅]²⁺ + H₃SiO₄⁻ ⇌ [Sc(H₃SiO₄)₂(H₂O)₄]⁺ + H₂O", "known_error": "Against 553 binding constants that were measured, or follow from measured constants, ωB97M-V's values with 12 outer waters were 2.5 powers of ten off on average (50% of their mean size), with a mean error of +1.8. The other methods' average misses were: PBE0-D3(BJ) 3.3, r²SCAN-D4 2.9, CCSD(T) 2.5 (on 131). Between like-charged cases that differ only in the ion or the ligand, the 2741 changes were off by 67% of their measured mean size, and 92% of the 1754 of a power of ten or more had the right sign. Within one oxidation state, the 2708 changes were off by 67% of their measured mean size, and 92% of the 1736 of a power of ten or more had the right sign. The check of ωB97M-V, whose marks were 2 powers of ten, 50% and 85%, was missed. For the 270 with a ligand that we class, like this one, as binding by one donor, the mean error was +0.3, with a standard deviation of 1.9. For the 137 with this case's charges, the mean error was +1.3, with a standard deviation of 2.0. For the 7 with this ion, the mean error was +0.7, with a standard deviation of 2.4. For the 5 with this ligand, the mean error was −0.6, with a standard deviation of 1.7.", "scatter": "Independent searches of one solute's outer waters scatter by about 6 kJ/mol, which here is a standard deviation of about 1.5 in the value.", "log₁₀ K of binding": {"ωB97M-V": 7.7, "PBE0-D3(BJ)": 7.8, "r²SCAN-D4": 7.1}, "agreement": "The 3 methods agree in sign, and span 0.7, or 9% of ωB97M-V's value. They share the structures and the model of the water, whose errors aren't in that spread."}, {"model": "with no outer waters", "equation": "[Sc(H₃SiO₄)(H₂O)₅]²⁺ + H₃SiO₄⁻ ⇌ [Sc(H₃SiO₄)₂(H₂O)₄]⁺ + H₂O", "known_error": "Against 553 binding constants that were measured, or follow from measured constants, ωB97M-V's values with no outer waters were 9.3 powers of ten off on average (185% of their mean size), with a mean error of +9.3. The other methods' average misses were: PBE0-D3(BJ) 10.0, r²SCAN-D4 10.1, LC-ωPBE-D3(BJ) 10.4, CCSD(T) 9.1 (on 188). Between like-charged cases that differ only in the ion or the ligand, the 2741 changes were off by 121% of their measured mean size, and 93% of the 1754 of a power of ten or more had the right sign. Within one oxidation state, the 2708 changes were off by 120% of their measured mean size, and 93% of the 1736 of a power of ten or more had the right sign. The check of ωB97M-V, whose marks were 2 powers of ten, 50% and 85%, was missed. For the 270 with a ligand that we class, like this one, as binding by one donor, the mean error was +6.9, with a standard deviation of 5.1. For the 137 with this case's charges, the mean error was +7.7, with a standard deviation of 4.2. For the 7 with this ion, the mean error was +13.3, with a standard deviation of 3.9. For the 5 with this ligand, the mean error was +8.7, with a standard deviation of 4.0.", "log₁₀ K of binding": {"ωB97M-V": 15.2, "PBE0-D3(BJ)": 15.9, "r²SCAN-D4": 16.0, "LC-ωPBE-D3(BJ)": 15.7}, "agreement": "The 4 methods agree in sign, and span 0.8, or 5% of ωB97M-V's value. They share the structures and the model of the water, whose errors aren't in that spread.", "in_another_continuum": {"ωB97M-V in C-PCM": 22.0}}], "free_energy's_parts_kJ_per_mol": {"ωB97M-V energy in a vacuum": -842.8, "ωB97M-V SMD solvation": 728.7, "B3LYP-D4 nuclear motion, with spin and symmetry": 27.5, "total with no outer waters": -86.7, "ωB97M-V change to the model with outer waters": 42.9, "total with 12 outer waters": -43.7}, "species": [{"species": "[Sc(H₃SiO₄)(H₂O)₅]²⁺", "spin": "singlet", "coordination_number": 6, "shape": "octahedral", "opposite_each_other": ["H₂O and H₂O", "H₂O and H₂O", "H₂O and O of H₃SiO₄"], "bonds_to_the_centre": [{"donor": "O of H₃SiO₄", "B3LYP-D4_lengths_Å": [1.937], "ωB97M-V_bond_orders": [0.78]}, {"donor": "H₂O", "B3LYP-D4_lengths_Å": [2.157, 2.161, 2.166, 2.168, 2.2], "ωB97M-V_bond_orders": [0.37, 0.37, 0.36, 0.36, 0.33]}], "ωB97M-V_charges_e": {"Sc": 1.48, "H₃SiO₄": -0.45, "H₂O, on average": 0.2}, "the_ligands'_movable_protons_are_on": {"O": 3}, "most_positive_proton": {"on": "O", "ωB97M-V_charge_e": 0.449, "B3LYP-D4_bond_length_Å": 0.972}, "ωB97M-V_levels_eV": {"highest filled": -11.287, "lowest empty": 0.272}, "ωB97M-V_dipole_D": 22.45, "ωB97M-V_SMD_solvation_energy_kJ_per_mol": -958.2, "B3LYP-D4_zero_point_energy_kJ_per_mol": 441.0, "symmetry_number": 4, "searched": {"relaxations by the learned potential": 220, "constitutions ranked by DFT": 18, "forms that DFT began to relax": 9}, "other_forms": [{"form": "[Sc(H₃SiO₄)(H₂O)₆]²⁺", "spin": "singlet", "shape": "capped trigonal prismatic", "donors": {"O of H₃SiO₄": 1, "H₂O": 6}, "the_ligands'_movable_protons_are_on": {"O": 3}, "free_energy_above_it_with_no_outer_waters_kJ_per_mol": {"ωB97M-V": 10.6, "PBE0-D3(BJ)": 15.7, "r²SCAN-D4": 7.2, "LC-ωPBE-D3(BJ)": 18.8}}, {"form": "[Sc(H₃SiO₄)(H₂O)₇]²⁺", "spin": "singlet", "shape": "dodecahedral", "donors": {"O of H₃SiO₄": 1, "H₂O": 7}, "the_ligands'_movable_protons_are_on": {"O": 3}, "free_energy_above_it_with_no_outer_waters_kJ_per_mol": {"ωB97M-V": 30.1, "PBE0-D3(BJ)": 41.4, "r²SCAN-D4": 25.4, "LC-ωPBE-D3(BJ)": 45.1}}], "forms_compared_with_outer_waters": {"about": "Each is from its own search, and as DFT left it. Their free energies are by ωB97M-V and the learned potential's vibrations, and are unsure by about 10 kJ/mol. ", "forms": [{"form": "[Sc(H₃SiO₄)(H₂O)₅]²⁺", "spin": "singlet", "shape": "octahedral", "donors": {"O of H₃SiO₄": 1, "H₂O": 5}, "the_ligands'_movable_protons_are_on": {"O": 3}, "free_energy_kJ_per_mol": 0}, {"form": "[Sc(H₃SiO₄)(H₂O)₆]²⁺", "spin": "singlet", "shape": "pentagonal bipyramidal", "donors": {"O of H₃SiO₄": 1, "H₂O": 6}, "the_ligands'_movable_protons_are_on": {"O": 3}, "free_energy_kJ_per_mol": 4}, {"form": "[Sc(H₃SiO₄)(H₂O)₆]²⁺", "spin": "singlet", "shape": "capped octahedral", "donors": {"O of H₃SiO₄": 1, "H₂O": 6}, "the_ligands'_movable_protons_are_on": {"O": 3}, "free_energy_kJ_per_mol": 13}]}, "its_clusters_with_outer_waters": [{"hydrogen_bonds_given_to_the_outer_waters": 11, "hydrogen_bonds_taken_from_them": 4, "ωB97M-V_charge_on_them_e": 0.75, "B3LYP-D4_bonds_to_the_centre_Å": {"O of H₃SiO₄": [1.956], "H₂O": [2.135, 2.141, 2.176, 2.187, 2.248]}, "ωB97M-V_chemical_potential_less_that_with_no_outer_waters_kJ_per_mol": -29.5}]}, {"species": "H₃SiO₄⁻", "spin": "singlet", "the_ligands'_movable_protons_are_on": {"O": 3}, "most_positive_proton": {"on": "O", "ωB97M-V_charge_e": 0.409, "B3LYP-D4_bond_length_Å": 0.968}, "ωB97M-V_most_negative_donor's_charge_e": -1.24, "ωB97M-V_levels_eV": {"highest filled": -9.673, "lowest empty": 0.75}, "ωB97M-V_dipole_D": 2.56, "ωB97M-V_SMD_solvation_energy_kJ_per_mol": -328.1, "B3LYP-D4_zero_point_energy_kJ_per_mol": 118.1, "symmetry_number": 3, "searched": {"relaxations by the learned potential": 176, "constitutions ranked by DFT": 1, "forms that DFT began to relax": 5}, "its_clusters_with_outer_waters": [{"hydrogen_bonds_given_to_the_outer_waters": 3, "hydrogen_bonds_taken_from_them": 6, "ωB97M-V_charge_on_them_e": -0.26, "ωB97M-V_chemical_potential_less_that_with_no_outer_waters_kJ_per_mol": -28.3}, {"hydrogen_bonds_given_to_the_outer_waters": 3, "hydrogen_bonds_taken_from_them": 6, "ωB97M-V_charge_on_them_e": -0.26, "ωB97M-V_chemical_potential_less_that_with_no_outer_waters_kJ_per_mol": -24.0}, {"hydrogen_bonds_given_to_the_outer_waters": 3, "hydrogen_bonds_taken_from_them": 6, "ωB97M-V_charge_on_them_e": -0.25, "ωB97M-V_chemical_potential_less_that_with_no_outer_waters_kJ_per_mol": -29.5}]}, {"species": "[Sc(H₃SiO₄)₂(H₂O)₄]⁺", "spin": "singlet", "coordination_number": 6, "shape": "octahedral", "opposite_each_other": ["H₂O and H₂O", "H₂O and O of H₃SiO₄", "H₂O and O of H₃SiO₄"], "bonds_to_the_centre": [{"donor": "O of H₃SiO₄", "B3LYP-D4_lengths_Å": [1.967, 1.974], "ωB97M-V_bond_orders": [0.7, 0.69]}, {"donor": "H₂O", "B3LYP-D4_lengths_Å": [2.192, 2.195, 2.231, 2.247], "ωB97M-V_bond_orders": [0.34, 0.34, 0.3, 0.29]}], "ωB97M-V_charges_e": {"Sc": 1.39, "H₃SiO₄, on average": -0.57, "H₂O, on average": 0.19}, "the_ligands'_movable_protons_are_on": {"O": 6}, "most_positive_proton": {"on": "O", "ωB97M-V_charge_e": 0.443, "B3LYP-D4_bond_length_Å": 0.971}, "ωB97M-V_levels_eV": {"highest filled": -10.863, "lowest empty": 0.275}, "ωB97M-V_dipole_D": 31.74, "ωB97M-V_SMD_solvation_energy_kJ_per_mol": -526.9, "B3LYP-D4_zero_point_energy_kJ_per_mol": 504.8, "symmetry_number": 2, "searched": {"relaxations by the learned potential": 308, "constitutions ranked by DFT": 32, "forms that DFT began to relax": 9}, "other_forms": [{"form": "[Sc(H₃SiO₄)₂(H₂O)₅]⁺", "spin": "singlet", "shape": "pentagonal bipyramidal", "donors": {"O of H₃SiO₄": 2, "H₂O": 5}, "the_ligands'_movable_protons_are_on": {"O": 6}, "free_energy_above_it_with_no_outer_waters_kJ_per_mol": {"ωB97M-V": 17.5, "PBE0-D3(BJ)": 21.3, "r²SCAN-D4": 14.1, "LC-ωPBE-D3(BJ)": 24.3}}], "B3LYP-D4_harmonic_wavenumbers_cm⁻¹": "24 32 52 64 81 82 84 97 112 116 118 122 126 133 138 140 147 153 166 166 181 192 240 246 254 266 278 287 297 312 319 327 329 354 357 368 379 387 394 405 417 452 480 483 494 515 535 641 668 776 780 805 808 844 848 898 903 920 925 973 1018 1039 1083 1558 1567 1568 1572 3470 3488 3748 3748 3751 3755 3795 3797 3812 3815 3825 3827 3829 3838", "B3LYP-D4_atoms_Å": "Sc 0.000 0.000 0.000; O -1.217 1.087 -1.100; Si -1.628 2.562 -1.569; O -0.604 3.190 -2.684; O -1.592 3.633 -0.299; O -3.150 2.643 -2.183; O 1.374 1.364 0.386; Si 1.965 2.781 -0.068; O 1.070 4.052 0.452; O 1.995 2.926 -1.724; O 3.514 3.024 0.427; O 1.226 -1.362 1.272; O -1.245 -1.859 -0.214; O 1.034 -0.779 -1.773; O -1.231 0.387 1.772; H 0.355 3.125 -2.474; H -2.107 3.407 0.491; H -3.422 1.968 -2.823; H 0.103 4.003 0.277; H 2.443 2.226 -2.223; H 3.754 2.766 1.329; H 0.895 -2.179 1.676; H 1.911 -1.014 1.865; H -0.872 -2.656 -0.624; H -1.772 -2.166 0.541; H 1.674 -1.506 -1.696; H 0.534 -0.940 -2.590; H -2.179 0.575 1.678; H -1.131 -0.138 2.583", "forms_compared_with_outer_waters": {"about": "Each is from its own search, and as DFT left it. Their free energies are by ωB97M-V and the learned potential's vibrations, and are unsure by about 10 kJ/mol. ", "forms": [{"form": "[Sc(H₃SiO₄)₂(H₂O)₄]⁺", "spin": "singlet", "shape": "octahedral", "donors": {"O of H₃SiO₄": 2, "H₂O": 4}, "the_ligands'_movable_protons_are_on": {"O": 6}, "free_energy_kJ_per_mol": 0}, {"form": "[Sc(H₃SiO₄)₂(H₂O)₅]⁺", "spin": "singlet", "shape": "pentagonal bipyramidal", "donors": {"O of H₃SiO₄": 2, "H₂O": 5}, "the_ligands'_movable_protons_are_on": {"O": 6}, "free_energy_kJ_per_mol": 26}]}, "its_clusters_with_outer_waters": [{"hydrogen_bonds_given_to_the_outer_waters": 10, "hydrogen_bonds_taken_from_them": 6, "ωB97M-V_charge_on_them_e": 0.57, "B3LYP-D4_bonds_to_the_centre_Å": {"O of H₃SiO₄": [1.977, 1.977], "H₂O": [2.196, 2.217, 2.235, 2.257]}, "ωB97M-V_chemical_potential_less_that_with_no_outer_waters_kJ_per_mol": -22.9}], "the_first_cluster's_B3LYP-D4_atoms_Å": "Sc 0.000 0.000 0.000; O -0.907 1.010 -1.438; Si -1.123 2.455 -2.097; O 0.145 2.943 -3.021; O -1.317 3.628 -0.947; O -2.467 2.514 -3.049; O 1.345 1.352 0.521; Si 2.005 2.770 0.184; O 0.976 4.011 0.545; O 2.395 2.907 -1.413; O 3.392 3.014 1.039; O 0.829 -1.205 1.719; O -1.188 -1.856 -0.370; O 1.407 -0.975 -1.408; O -1.530 0.635 1.442; H 1.011 2.971 -2.550; H -1.965 3.417 -0.224; H -2.639 1.763 -3.636; H 0.121 3.988 0.047; H 2.872 2.111 -1.783; H 3.308 2.936 2.023; H 0.224 -1.825 2.156; H 1.290 -0.708 2.446; H -0.791 -2.756 -0.270; H -2.058 -1.862 0.104; H 1.859 -1.747 -0.965; H 0.890 -1.355 -2.165; H -2.051 1.462 1.258; H -1.207 0.739 2.379; O 0.256 3.717 3.277; H -0.078 2.802 3.421; H 0.428 3.800 2.313; O 2.396 -2.961 0.105; H 2.069 -2.419 0.852; H 1.659 -3.594 -0.040; O 1.964 0.144 3.763; H 2.393 1.036 3.753; H 2.407 -0.366 4.457; O -0.431 -1.905 -3.163; H -0.337 -2.813 -3.488; H -1.001 -1.977 -2.373; O -0.573 1.127 3.872; H -1.090 0.975 4.677; H 0.296 0.676 4.001; O 5.106 0.910 0.208; H 4.994 0.179 0.835; H 4.586 1.651 0.592; O 3.614 0.633 -2.139; H 2.870 0.025 -1.938; H 4.200 0.590 -1.348; O -3.423 -1.379 1.070; H -3.576 -1.934 1.850; H -2.874 -0.628 1.390; O 2.827 2.742 3.682; H 1.961 3.217 3.712; H 3.378 3.130 4.379; O -2.914 2.917 1.082; H -2.787 3.557 1.836; H -3.869 2.853 0.932; O -0.021 -4.333 -0.255; H -0.175 -4.827 -1.076; H -0.303 -4.932 0.456; O -2.346 4.680 3.041; H -1.410 4.427 3.228; H -2.817 4.546 3.878"}], "run_times": ["a search by a learned potential (OrbMol-v2, with a cheap continuum), with single points and forces by B3LYP-D4 in C-PCM water in PySCF, 2 runs (30 to 35 atoms): 452 to 1,263 s each on 16 vCPUs (AMD EPYC).", "relaxation of the likeliest forms by B3LYP-D4 in C-PCM water, in PySCF, 3 runs (29 to 35 atoms): 320 to 2,124 s each on 16 vCPUs (AMD EPYC).", "a search by a learned potential (OrbMol-v2, with a cheap continuum), with single points by B3LYP-D4 in C-PCM water in PySCF, 2 runs (3 to 8 atoms): 18 to 67 s each on 8 vCPUs (AMD EPYC).", "relaxation of the likeliest forms by B3LYP-D4 in C-PCM water, in PySCF, 2 runs (3 to 8 atoms): 17 to 177 s each on 4 vCPUs (AMD EPYC).", "vibrations by B3LYP-D4 in C-PCM water, in PySCF, 2 runs (3 to 8 atoms): 5 to 91 s each on 4 vCPUs (AMD EPYC).", "def2-TZVPD single points in PySCF, in four functionals in SMD water, and in ωB97M-V also in C-PCM and a vacuum, 5 runs (3 to 24 atoms): 11 to 764 s each on 4 vCPUs (AMD EPYC).", "def2-TZVPD single points in PySCF, in four functionals in SMD water, and in ωB97M-V also in C-PCM and a vacuum, 8 runs (27 to 32 atoms): 680 to 1,584 s each on 8 vCPUs (AMD EPYC, Intel Xeon).", "vibrations by B3LYP-D4 in C-PCM water, in PySCF, 3 runs (24 to 30 atoms): 894 to 1,774 s each on 16 vCPUs (AMD EPYC, Intel Xeon).", "a search for forms with more bound waters by a learned potential (OrbMol-v2, with a cheap continuum), with single points by B3LYP-D4 in C-PCM water in PySCF (30 atoms): 123 s on 8 vCPUs (AMD EPYC).", "a search of outer waters by a learned potential (OrbMol-v2, with a cheap continuum), 9 runs (44 to 68 atoms): 609 to 1,757 s each on 32 vCPUs (AMD EPYC, Intel Xeon).", "relaxation with outer waters by B3LYP-D4 in C-PCM water, in PySCF, 6 runs (60 to 68 atoms): 940 to 2,982 s each on 32 vCPUs (AMD EPYC).", "def2-TZVPD single points in PySCF, in three functionals in SMD water, 5 runs (60 to 66 atoms): 1,010 to 1,914 s each on 32 vCPUs (AMD EPYC).", "vibrations with outer waters by B3LYP-D4 in C-PCM water, in PySCF, 11 runs (44 to 65 atoms): 1,371 to 5,755 s each on 32 vCPUs (AMD EPYC, Intel Xeon).", "relaxation with outer waters by B3LYP-D4 in C-PCM water, in PySCF, 3 runs (44 atoms): 348 to 768 s each on 16 vCPUs (AMD EPYC, Intel Xeon).", "def2-TZVPD single points in PySCF, in three functionals in SMD water, 3 runs (44 atoms): 546 to 598 s each on 16 vCPUs (AMD EPYC, Intel Xeon).", "vibrations by B3LYP-D4 in C-PCM water, in PySCF, 3 runs (29 to 32 atoms): 897 to 1,317 s each on 32 vCPUs (AMD EPYC).", "a search for forms with more bound waters by a learned potential (OrbMol-v2, with a cheap continuum), with single points by B3LYP-D4 in C-PCM water in PySCF (35 atoms): 118 s on 16 vCPUs (AMD EPYC).", "def2-TZVPD single points in PySCF, in three functionals in SMD water (68 atoms): 1,108 s on 60 vCPUs (Intel Xeon)."]}